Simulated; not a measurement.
{"formula": "BaSrSeS", "space_group": "R3m", "property": "surface energy and band edges", "of": {"face": "(2 1 -3 4)", "terminations": ["BaSrSeS, with BaSrSeS at 1.41 Å beneath it as cut", "BaSrSeS, with BaSrSeS at 1.41 Å beneath it as cut"]}, "method": {"name": "r²SCAN+rVV10 on a slab, with HSE06 for the band edges that are marked so", "program": "dft", "known_error": "In our tests on ten faces, ionisation energies were on average 0.4 eV off in HSE06 and 0.8 in r²SCAN, and up to 1.1 and 1.7 too low (MgO), and seven faces' affinities 0.3 and 0.4 eV off on average, and up to 0.9 and 1.2; the surface energy is untested."}, "notes": ["The band edges are the crystal's own, and leave out the face's states in the gap, which either side may hold.", "The cut breaks 3.4 Ba–S (3.18 Å), 3.4 Ba–Se (3.26 Å), 3.4 Sr–S (3.07 Å) and 3.4 Sr–Se (3.13 Å) bonds per nm², for the two new faces together.", "The slab's two sides end in the same planes, but their atoms may lie differently, so its energy and stress are their means, and any pair of numbers has one for each.", "The slab is bare and stoichiometric. A learned potential (PET-OMat) chose its cut and starting positions, from which r²SCAN+rVV10 relaxed it, with its middle held. A reconstruction may have been missed.", "The remaining notes are on the crystal's structure and ground state.", "The gap in r²SCAN+rVV10 is typically 20 to 30% too narrow, by our tests."], "structure": {"cell": {"a": 4.46, "c": 21.925}, "sites": [["Ba", "3a", 0, 0, 0], ["Sr", "3a", 0, 0, 0.4946], ["Se", "3a", 0, 0, 0.2424], ["S", "3a", 0, 0, 0.7516]], "relaxed_in": "r²SCAN+rVV10", "starting_structure": "a calculated one from the Alexandria database", "slab": {"atoms": 48, "thickness_A": 16.9, "surface_cell": {"a": 7.75, "b": 11.8, "gamma": 77.4}}}, "values": {"mean_surface_energy_J_per_m2": 0.71, "ionisation_energy_eV": [4.67, 4.67], "electron_affinity_eV": [2.22, 2.22], "ionisation_energy_hse06_eV": [4.97, 4.96], "electron_affinity_hse06_eV": [1.99, 1.98], "filled_surface_states_above_valence_top_eV": 0.15, "mean_tensile_surface_stress_averaged_over_directions_N_per_m": 0.4, "outer_atoms_move_out_from_slab_middle_A": [{"S": -0.13, "Ba": -0.01, "Sr": -0.23, "Se": 0.06}, {"S": -0.11, "Ba": 0.01, "Sr": -0.24, "Se": 0.03}]}, "ground_state": {"method": "r²SCAN+rVV10", "program": "dft", "energy_above_hull_meV_per_atom": 29, "magnetic_order": "none"}, "run_times": {"this_property": ["The learned potential PET-OMat, first guess at the structure, which DFT may not use (4 atoms): 9 s on 4 vCPUs (Intel Xeon).", "The learned potential PET-OMat, screening and relaxations of candidate slabs, 3 runs (at most 128 atoms): from 26 s (1 face) to 99 s (13 faces) on 16 vCPUs, summing to 2.6 min.", "r²SCAN+rVV10 single point, 15 runs (cell with vacuum): from 12 s (28 atoms, 15 k-points) to 68 s (48 atoms, 9 k-points) on 16 vCPUs, summing to 9.2 min.", "r²SCAN+rVV10 single point, 4 runs: from 12 s (4 atoms, 108 k-points) to 31 s (20 atoms, 6 k-points, cell with vacuum) on 4 vCPUs (Intel Xeon), summing to 75 s.", "r²SCAN+rVV10 relaxation in a fixed cell, 8 runs (cell with vacuum): from 25 s to 86 s (both of those: 48 atoms, 6 k-points, 5 steps) on 16 vCPUs, summing to 6.8 min.", "r²SCAN+rVV10 single point with band energies, 4 runs (cell with vacuum): from 88 s (28 atoms, 15 k-points, bands at 26 k-points) to 3.3 min (48 atoms, 9 k-points, bands at 20 k-points) on 16 vCPUs (Intel Xeon), summing to 9.3 min.", "r²SCAN+rVV10 single point with band energies, 2 runs (4 atoms, bands at 1 k-point): 7 s (64 k-points) and 8 s (108 k-points) on 4 vCPUs (Intel Xeon).", "HSE06 single point, 5 runs: from 13 s (4 atoms, 108 k-points) to 2.4 min (32 atoms, 4 k-points, cell with vacuum) on 16 vCPUs (Intel Xeon), summing to 7.9 min.", "Together these used 9.6 vCPU-hours.", "These runs were for 4 cuts of its faces together."]}}